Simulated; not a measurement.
{"formula": "TmZn", "space_group": "Pm-3m", "property": "relaxed structure and ground state", "method": {"name": "revPBE+D3", "program": "our DFT code", "in_general": "The crystal is relaxed with density functional theory in our DFT code, a plane-wave PAW code, using revPBE+D3, with spin. That is revPBE, a GGA functional, with the D3(BJ) correction for dispersion forces. DFT starts from a learned potential's guess (PET-MAD or PET-OMat) where that lies near the starting structure, and from the starting structure too where the guess goes far. A few collinear magnetic orders are tried wherever a moment survives, and the relaxation keeps the starting symmetry unless such an order lowers it. All this is at 0 K, for perfectly ordered crystals, without zero-point energy, spin–orbit coupling or a Hubbard U.", "caveats": ["Holding 4f in the core can leave false steps in formation energy against La and Lu, which keep it in the valence. We haven't measured them in revPBE+D3. A frozen 4f shell overstates the lanthanides' contraction. In our r²SCAN tests against measured cells, insulators' volumes were typically 2% too large with Pr or Nd and 1 to 2% too small with Dy to Tm, against 0.5% too large with Y, La or Lu.", "Our PAW files hold the 4f electrons of Tm in the core, as those of a trivalent ion, so its 4f moments and levels are left out unless a method treats that shell by name."]}, "notes": ["Tm is calculated as trivalent, with its 4f electrons held in the core, so their moment and levels are left out. Its PAW file is pslibrary's, regenerated by Quantum ESPRESSO 7.5's atomic code with an added f projector that was set by agreement with VASP.", "Holding 4f in the core can leave false steps in formation energy against La and Lu, which keep it in the valence. We haven't measured them in revPBE+D3. A frozen 4f shell overstates the lanthanides' contraction. In our r²SCAN tests against measured cells, insulators' volumes were typically 2% too large with Pr or Nd and 1 to 2% too small with Dy to Tm, against 0.5% too large with Y, La or Lu."], "structure": {"cell": {"a": 3.46}, "sites": [["Tm", "1a", 0, 0, 0], ["Zn", "1b", 0.5, 0.5, 0.5]], "relaxed_in": "revPBE+D3", "starting_structure": "a measured one from the Crystallography Open Database", "before_relaxation": {"space_group": "Pm-3m", "cell": {"a": 3.514}, "sites": [["Tm", "1a", 0, 0, 0], ["Zn", "1b", 0.5, 0.5, 0.5]]}}, "values": {"volume_Å3_per_atom": 20.71, "density_g_per_cm3": 9.4, "formation_energy_eV_per_atom": -0.332, "band_gap_eV": 0.0, "magnetic_order_without_4f_moments": "none"}, "measured": ["Measured at an unlisted temperature: a = 3.514 Å (Sov. J. Contemp. Phys. 25, 24, 1990; COD 1539463). The relaxed volume is 4.5% smaller."], "notes_on_the_results": {"notes": ["Relaxed TmZn: space group Pm-3m, 2 atoms in the primitive cell, 20.71 Å³ per atom, 9.40 g/cm³", "Neighbours: Tm has 8 Zn at 3.00 Å and 6 Tm at 3.46 Å. Zn has 8 Tm at 3.00 Å [cube]. The shortest Zn–Zn distance is 3.46 Å.", "Formation energy: −0.332 eV per atom, from hcp Tm (space group P6_3/mmc) and hcp Zn (space group P6_3/mmc).", "Magnetism: no moments. No lower state came from starting with parallel or opposed spins. Tm's 4f moment is left out, since its 4f electrons are held in the core.", "Band gap (revPBE+D3): none, so it is a metal. The density of states at the Fermi level, averaged over about 0.1 eV, is 1.03 per eV per atom."]}, "run_times": {"this_calculation": ["The learned potential PET-OMat, first guess at the structure, which DFT may not use (2 atoms): 7 s on 4 vCPUs (Intel Xeon).", "Our DFT code, revPBE+D3 single point, 13 runs: from 2 s (2 atoms, 12×12×12 k-mesh, light settings) to 14 s (4 atoms, 864 k-points, spin-polarised, light settings) on 4 vCPUs (Intel Xeon), summing to 83 s.", "Our DFT code, revPBE+D3 relaxation, 2 runs (2 atoms): 14 s (5,324 k-points, 4 steps) and 17 s (2,000 k-points, 7 steps) on 4 vCPUs (Intel Xeon).", "Our DFT code, revPBE+D3 single point with band energies (2 atoms, 11×11×11 k-mesh, bands at 190 k-points): 3 s on 4 vCPUs (Intel Xeon).", "s-dftd3, D3 dispersion energies at several volumes (2 atoms): 1 s on 4 vCPUs (Intel Xeon).", "Together these used 8.3 vCPU-minutes."]}}